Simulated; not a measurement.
{"material": "amorphous Ge₀.₉Si₀.₁O₂ on Ge", "family": "amorphous insulators on silicon, germanium and other cubic channels", "design": {"channel": "Ge", "host": "Ge", "guest": "Si", "share": 0.1, "nitrogen": 0}, "what": "one cell of amorphous Ge₀.₉Si₀.₁O₂", "formula": "Ge34O76Si4", "method": "Quenched from the melt with the learned potential PET-MAD, which also gave the vibrations, and relaxed with its cell in r²SCAN (our DFT code). The gap with vibrations is from one snapshot, so its difference from the gap at rest is noisy. A gap is at Γ. It passes over one filled level for every 20 anions, and up to as many empty ones that are spread over fewer than ten atoms. The optical permittivity is from r²SCAN in VASP.", "check_against_measurements": {"summary": "This method failed its check, against internal photoemission from one group on 12 channels and photoemission from seven groups on silicon. Between channels, a change in the insulator's conduction edge over the channel's valence edge was 0.68 eV off (root mean square), where 0.5 was allowed and predicting no change gives 0.70. A change of insulator was 0.69 eV off for electrons, against 0.64, and 0.87 for holes, against 0.92. Without silica, both were about twice as far off as predicting no change. Against internal photoemission, the conduction edges of insulators other than silica lay 0.5 eV too low on silicon, on average, and 0.5 eV too high on germanium. Barriers for holes were 0.7 eV too high on average, and Al₂O₃'s and HfO₂'s on silicon 0.9 to 2.3 eV too high. Nine of the alloy channels weren't compared, SiGe among them. The channel's gap, which the barrier for electrons subtracts, is unchecked, as are the density, the permittivity and the bonds.", "properties": {}}, "caveats": ["By our own rule, a cell is partly crystallised if its cations' strongest Bragg peak is over half a perfect crystal's. Glassy ones have 0.15 to 0.4 of it, and some lie between.", "The hybrid's gaps of these glasses can miss those of real films by about 2 eV either way. Silica's is 9.9 eV against a measured 8.9 (Afanas'ev and Stesmans, 2000)."], "quench_ps": 14.7, "partly_crystallised": false, "density_g_cm3": 3.583, "optical_permittivity_zz": 2.548, "gap_ev": {"r2scan": 4.032, "hse06": 5.264, "dielectric_dependent_pbe0": 7.569, "dielectric_dependent_pbe0_with_vibrations": 7.024}, "cations": {"Ge": {"anions_around": 4.029, "median_bond_angstrom": 1.747}, "Si": {"anions_around": 4.0, "median_bond_angstrom": 1.622}}, "largest_force_left_ev_angstrom": 0.039, "structure_from_learned_potential": {"lattice_angstrom": [[12.112, 0.0, 0.0], [0.0, 12.112, 0.0], [0.0, 0.0, 12.112]], "sites_fractional": [["O", 0.7261, 0.4316, 0.2864], ["O", 0.6921, 0.7985, 0.0487], ["O", 0.4061, 0.2802, 0.7723], ["Ge", 0.9526, 0.1716, 0.6024], ["Ge", 0.153, 0.8038, 0.1499], ["O", 0.6613, 0.6037, 0.7637], ["O", 0.3233, 0.3075, 0.221], ["Ge", 0.3265, 0.4849, 0.9106], ["Ge", 0.5589, 0.748, 0.0275], ["O", 0.0723, 0.1275, 0.2528], ["Ge", 0.3992, 0.7244, 0.8084], ["O", 0.4283, 0.0788, 0.1265], ["O", 0.6376, 0.2236, 0.215], ["Ge", 0.3407, 0.5589, 0.4654], ["Ge", 0.5051, 0.381, 0.5148], ["Ge", 0.5192, 0.0349, 0.859], ["Si", 0.7958, 0.8327, 0.9701], ["O", 0.8868, 0.6201, 0.8366], ["Ge", 0.6054, 0.3562, 0.2592], ["O", 0.0228, 0.4611, 0.7161], ["O", 0.3306, 0.277, 0.4469], ["O", 0.8216, 0.9643, 0.9751], ["Ge", 0.5591, 0.4782, 0.0314], ["Ge", 0.253, 0.345, 0.1003], ["O", 0.3034, 0.834, 0.807], ["O", 0.9975, 0.1402, 0.7373], ["O", 0.3814, 0.0551, 0.9006], ["Ge", 0.8633, 0.4257, 0.2414], ["O", 0.2188, 0.7743, 0.2761], ["Ge", 0.1201, 0.0702, 0.771], ["O", 0.2113, 0.0664, 0.0732], ["O", 0.2065, 0.1729, 0.8246], ["O", 0.8791, 0.3761, 0.8707], ["O", 0.7775, 0.2057, 0.987], ["O", 0.2022, 0.2788, 0.6255], ["Si", 0.2939, 0.35, 0.3424], ["Ge", 0.743, 0.0215, 0.5051], ["O", 0.4431, 0.6929, 0.6738], ["O", 0.0607, 0.9157, 0.1659], ["O", 0.634, 0.3677, 0.7614], ["O", 0.3172, 0.2579, 0.0045], ["O", 0.5162, 0.3644, 0.3721], ["O", 0.8848, 0.3005, 0.5986], ["Ge", 0.0623, 0.2696, 0.2587], ["O", 0.8221, 0.6606, 0.4269], ["O", 0.6864, 0.4344, 0.9827], ["O", 0.1188, 0.9702, 0.8749], ["O", 0.3882, 0.4586, 0.559], ["O", 0.7619, 0.8843, 0.4631], ["O", 0.4851, 0.8532, 0.5299], ["Si", 0.9421, 0.6059, 0.4028], ["Ge", 0.0818, 0.053, 0.129], ["O", 0.2205, 0.8518, 0.493], ["O", 0.6195, 0.039, 0.5778], ["O", 0.6154, 0.9889, 0.2211], ["O", 0.4787, 0.8394, 0.1073], ["O", 0.5306, 0.2572, 0.5836], ["O", 0.8235, 0.0825, 0.1812], ["O", 0.8769, 0.4005, 0.1009], ["Ge", 0.958, 0.4932, 0.8417], ["Ge", 0.1913, 0.8464, 0.8985], ["O", 0.0922, 0.7444, 0.8777], ["Ge", 0.5023, 0.966, 0.6162], ["O", 0.2378, 0.41, 0.8239], ["O", 0.732, 0.1092, 0.3921], ["O", 0.1576, 0.3152, 0.3642], ["O", 0.4681, 0.4544, 0.9217], ["O", 0.7592, 0.8048, 0.8442], ["O", 0.8367, 0.7452, 0.6438], ["O", 0.9906, 0.1105, 0.0326], ["O", 0.0334, 0.5362, 0.9568], ["O", 0.5914, 0.0001, 0.9789], ["Ge", 0.3338, 0.1156, 0.0232], ["Ge", 0.8017, 0.3487, 0.989], ["Ge", 0.6724, 0.4827, 0.683], ["Ge", 0.2475, 0.9818, 0.5458], ["O", 0.3107, 0.4819, 0.3462], ["O", 0.1128, 0.3293, 0.1358], ["Ge", 0.5403, 0.2624, 0.7283], ["Ge", 0.1706, 0.7448, 0.4101], ["O", 0.0497, 0.186, 0.4978], ["Ge", 0.8479, 0.0896, 0.0389], ["O", 0.9748, 0.5074, 0.4901], ["Ge", 0.0163, 0.6794, 0.983], ["O", 0.0305, 0.708, 0.4012], ["O", 0.5251, 0.4062, 0.1511], ["O", 0.5209, 0.9327, 0.7564], ["Ge", 0.7819, 0.6874, 0.7645], ["O", 0.5879, 0.1473, 0.7988], ["O", 0.3165, 0.6199, 0.8638], ["Ge", 0.2643, 0.2856, 0.755], ["O", 0.8114, 0.5054, 0.6524], ["O", 0.4473, 0.655, 0.4551], ["O", 0.5142, 0.7496, 0.8907], ["O", 0.8997, 0.7602, 0.0123], ["O", 0.6339, 0.7028, 0.5558], ["O", 0.2315, 0.0832, 0.446], ["O", 0.2192, 0.6306, 0.486], ["Ge", 0.1956, 0.2165, 0.4928], ["O", 0.5544, 0.6143, 0.0786], ["O", 0.3728, 0.0274, 0.607], ["O", 0.2398, 0.8371, 0.0365], ["Ge", 0.9295, 0.4367, 0.607], ["Ge", 0.5272, 0.9757, 0.1087], ["Ge", 0.7641, 0.7522, 0.52], ["O", 0.9326, 0.3124, 0.3005], ["O", 0.2735, 0.4761, 0.0462], ["O", 0.6111, 0.4729, 0.5536], ["Si", 0.5023, 0.7236, 0.5566], ["O", 0.8553, 0.0669, 0.581], ["O", 0.1498, 0.9988, 0.6496], ["O", 0.9315, 0.546, 0.282], ["O", 0.0827, 0.6848, 0.1124], ["Ge", 0.7008, 0.1003, 0.2535]]}, "structure_after_r2scan": {"lattice_angstrom": [[12.199, -0.126, 0.012], [-0.126, 11.995, 0.042], [0.012, 0.042, 12.032]], "sites_fractional": [["O", 0.7264, 0.4334, 0.2859], ["O", 0.6937, 0.7982, 0.0521], ["O", 0.4057, 0.2825, 0.7732], ["Ge", 0.9528, 0.1706, 0.6052], ["Ge", 0.1542, 0.8052, 0.1515], ["O", 0.6631, 0.6022, 0.7613], ["O", 0.3211, 0.3013, 0.2202], ["Ge", 0.3289, 0.4869, 0.91], ["Ge", 0.5606, 0.7476, 0.0301], ["O", 0.0652, 0.1277, 0.2558], ["Ge", 0.402, 0.73, 0.8086], ["O", 0.4271, 0.0767, 0.1297], ["O", 0.6463, 0.225, 0.2088], ["Ge", 0.3418, 0.5579, 0.4623], ["Ge", 0.5031, 0.3782, 0.5127], ["Ge", 0.5155, 0.0316, 0.8621], ["Si", 0.7967, 0.8305, 0.9713], ["O", 0.8897, 0.6225, 0.831], ["Ge", 0.6069, 0.3545, 0.2575], ["O", 0.0217, 0.4631, 0.7135], ["O", 0.3292, 0.2754, 0.4471], ["O", 0.8238, 0.9636, 0.9722], ["Ge", 0.5589, 0.4754, 0.0299], ["Ge", 0.2535, 0.3426, 0.0991], ["O", 0.3049, 0.837, 0.8071], ["O", 0.9983, 0.1376, 0.7402], ["O", 0.3787, 0.0503, 0.904], ["Ge", 0.8623, 0.428, 0.2397], ["O", 0.2214, 0.7777, 0.2776], ["Ge", 0.1199, 0.0697, 0.7742], ["O", 0.2111, 0.0719, 0.0831], ["O", 0.207, 0.1732, 0.8278], ["O", 0.874, 0.3775, 0.8667], ["O", 0.7782, 0.2028, 0.9855], ["O", 0.2016, 0.2775, 0.6267], ["Si", 0.2939, 0.3476, 0.3409], ["Ge", 0.7423, 0.0244, 0.506], ["O", 0.4446, 0.6964, 0.6736], ["O", 0.0603, 0.9141, 0.167], ["O", 0.6353, 0.3653, 0.7596], ["O", 0.3201, 0.2579, 0.0035], ["O", 0.5173, 0.357, 0.3701], ["O", 0.8853, 0.2989, 0.5985], ["Ge", 0.0602, 0.2714, 0.259], ["O", 0.8228, 0.6643, 0.4246], ["O", 0.6849, 0.4315, 0.982], ["O", 0.1203, 0.9703, 0.8806], ["O", 0.3894, 0.4581, 0.5574], ["O", 0.7572, 0.888, 0.4585], ["O", 0.4885, 0.8574, 0.5264], ["Si", 0.9408, 0.6096, 0.4], ["Ge", 0.0797, 0.0539, 0.1313], ["O", 0.2232, 0.8468, 0.5004], ["O", 0.6215, 0.0432, 0.5814], ["O", 0.6126, 0.9897, 0.2265], ["O", 0.4799, 0.8351, 0.112], ["O", 0.5256, 0.2534, 0.5834], ["O", 0.8233, 0.0774, 0.1812], ["O", 0.8754, 0.4, 0.0991], ["Ge", 0.9569, 0.4947, 0.8393], ["Ge", 0.1936, 0.8468, 0.8994], ["O", 0.0933, 0.7439, 0.8787], ["Ge", 0.5024, 0.9691, 0.6156], ["O", 0.2396, 0.4125, 0.8223], ["O", 0.7341, 0.1149, 0.3929], ["O", 0.1576, 0.3156, 0.3642], ["O", 0.4689, 0.455, 0.919], ["O", 0.7585, 0.8023, 0.8456], ["O", 0.834, 0.7518, 0.6412], ["O", 0.9913, 0.1117, 0.0329], ["O", 0.0299, 0.5355, 0.9572], ["O", 0.5892, 0.9989, 0.9818], ["Ge", 0.3336, 0.1143, 0.026], ["Ge", 0.7994, 0.3479, 0.9873], ["Ge", 0.673, 0.4817, 0.6792], ["Ge", 0.248, 0.9808, 0.549], ["O", 0.3173, 0.4803, 0.3413], ["O", 0.1135, 0.3294, 0.1347], ["Ge", 0.5378, 0.2614, 0.7285], ["Ge", 0.1723, 0.7436, 0.4115], ["O", 0.049, 0.1846, 0.4995], ["Ge", 0.8493, 0.0885, 0.0385], ["O", 0.9727, 0.5084, 0.4855], ["Ge", 0.0156, 0.6794, 0.9848], ["O", 0.0319, 0.7113, 0.4013], ["O", 0.5241, 0.4014, 0.1501], ["O", 0.5166, 0.9311, 0.7566], ["Ge", 0.7829, 0.6882, 0.7624], ["O", 0.5832, 0.1467, 0.8015], ["O", 0.3191, 0.6236, 0.8653], ["Ge", 0.2652, 0.2866, 0.7558], ["O", 0.8108, 0.5061, 0.6464], ["O", 0.4456, 0.6586, 0.4532], ["O", 0.5163, 0.753, 0.8924], ["O", 0.8991, 0.7576, 0.0134], ["O", 0.6327, 0.703, 0.5524], ["O", 0.2275, 0.0805, 0.4468], ["O", 0.2184, 0.6238, 0.4809], ["Ge", 0.194, 0.215, 0.4937], ["O", 0.5569, 0.6116, 0.079], ["O", 0.3741, 0.0294, 0.6062], ["O", 0.2419, 0.8399, 0.0384], ["Ge", 0.9283, 0.4376, 0.6045], ["Ge", 0.5253, 0.9746, 0.1133], ["Ge", 0.7624, 0.7548, 0.5165], ["O", 0.933, 0.3166, 0.3009], ["O", 0.2765, 0.4762, 0.0465], ["O", 0.6104, 0.4711, 0.5501], ["Si", 0.5031, 0.7267, 0.5546], ["O", 0.8549, 0.0644, 0.5842], ["O", 0.152, 0.9968, 0.6541], ["O", 0.9293, 0.5517, 0.2776], ["O", 0.0826, 0.6847, 0.1143], ["Ge", 0.7029, 0.1006, 0.254]]}, "run_times": ["r²SCAN and HSE06 on the channel's crystal in our DFT code (8 atoms): 44 s on 16 vCPUs (Intel Xeon).", "melt, quench and vibrations of the glass with PET-MAD, 6 runs (114 atoms): 1,705 to 5,040 s each on 4 vCPUs (AMD EPYC, Intel Xeon).", "r²SCAN relaxation of the glass in our DFT code, 6 runs (114 atoms): 172 to 354 s each on 16 vCPUs (AMD EPYC, Intel Xeon).", "levels of the glass in our DFT code, once with HSE06 and twice with dielectric-dependent PBE0, 6 runs (114 atoms): 438 to 730 s each on 16 vCPUs (AMD EPYC, Intel Xeon).", "melt and quench of the insulator on the channel with PET-MAD, 10 runs (245 atoms): 631 to 1,643 s each on 16 vCPUs (AMD EPYC, Intel Xeon).", "r²SCAN relaxation of the stack in our DFT code, 10 runs (245 atoms): 333 to 1,395 s each on 16 vCPUs (AMD EPYC, Intel Xeon)."]}